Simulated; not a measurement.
{"formula": "Nd2CoMnO6", "space_group": "P2_1/c", "property": "lattice thermal conductivity", "of": {"temperature_K": 600}, "method": {"name": "the phonons' Boltzmann equation with three-phonon, four-phonon and isotope scattering but none by spins, and wave-like tunnelling between branches, on forces from r²SCAN+U", "program": "Our DFT code, phono3py 4.13 and FourPhonon 1.3, with our own scripts for the force constants", "known_error": "In our test of r²SCAN near 300 K on 7 crystals with such strongly damped phonons, it was typically a factor of 1.4 from the measured value, and mostly too low. None of those was a metal or a magnet, or held hydrogen."}, "notes": ["The crystal is taken as perfectly ordered, and any mixing of its elements on one kind of site, as in a solid solution, would usually lower the conductivity, and greatly if their masses differ widely.", "The conductivity is a mean over directions, for the perfect lattice as it is at 0 K, whether or not that survives to this temperature.", "The force constants were fitted to the forces in 70 randomly displaced supercells, with Born charges found by perturbation theory in our DFT code with PBEsol+U, on the crystal as relaxed in that, with a U of 3.32 eV on Co and 3.9 eV on Mn.", "The forces are those of the ferromagnetic state that was calculated, at 0 K. Heat that the spins carry is left out, and so is their scattering of phonons. That scattering would lower the lattice's part, above all where the spins are disordered. In our test at 300 K, MnF₂, MnO and MnTe, and NiO and Fe₂O₃ with a U, came out at 0.7 to 1.4 times their measured conductivities, but Cr₂O₃ at 3.4 times.", "The strongest bonds set the cubic forces' share, which says little of a loosely held atom.", "The carriers' medians are weighted by the heat that each mode carries, and that of the free path needn't be the product of the other two. These medians follow whichever modes still carry the heat, so more scattering can raise them.", "Branches are counted from the lowest at each wavevector.", "The phonons' mesh has 315 wavevectors, and a listed mode's share of the heat is that of all its equivalent wavevectors together. The modes nearest Γ also stand for the longer waves that the mesh misses, so their shares, and those of the lowest frequencies, depend on the mesh.", "Tunnelling between branches is in the conductivity, and is left out of the shares of the heat and of the medians.", "The 4f levels of Nd, which scatter phonons and hold heat in a real crystal, are left out.", "The heat capacity and the diffusivity too are the vibrations' alone.", "Wavevectors q are in the reciprocal axes of the conventional cell.", "Our tests of these vibrations against measurement had no crystal with a partly filled 4f shell in the core.", "The remaining notes are on the crystal's structure and ground state.", "Nd is calculated as trivalent, with its 4f electrons held in the core, so their moment and levels are left out. Its PAW file is pslibrary's, regenerated with an added f projector that was set by agreement with VASP.", "In our tests on oxides, the gap in r²SCAN with a U missed measured ones by 0.5 eV on average, and was about as often too wide as too narrow.", "r²SCAN+U can choose the wrong magnetic order, or give one to a crystal that really has none."], "caution": "Some of these results are doubtful; see the notes after them.", "values": {"conductivity_W_per_m_K": 3.0, "conductivity_by_axis_W_per_m_K": {"a": 3.2, "b": 2.6, "c": 3.4}, "principal_conductivities_W_per_m_K": [2.6, 3.0, 3.4], "isotopically_pure_conductivity_W_per_m_K": 3.0, "conductivity_in_100_nm_grains_W_per_m_K": 2.4, "conductivity_by_axis_within_one_100_nm_grain_W_per_m_K": {"a": 2.5, "b": 2.1, "c": 2.6}, "frequency_below_which_heat_is_carried_in_100_nm_grains_cm-1": {"50%": 68, "90%": 255}, "percent_of_heat_by_the_lowest_three_branches_in_100_nm_grains": 72, "lattice_thermal_diffusivity_mm2_per_s": 0.9, "isochoric_heat_capacity_MJ_per_m3_K": 3.35, "heat_carriers": {"median_free_path_nm": 26, "median_speed_km_per_s": 3.1, "median_lifetime_ps": 6.6, "percent_of_heat_capacity_that_carries_half_the_heat": 0.41}, "frequency_below_which_heat_is_carried_cm-1": {"50%": 56, "90%": 208}, "percent_of_heat_by_frequency_cm-1": {"0 to 50": 30, "50 to 100": 52, "100 to 150": 5, "150 to 200": 3, "200 to 250": 3, "250 to 300": 2, "300 to 350": 1, "350 to 400": 1, "over 400": 4}, "percent_of_heat_by_branch": {"1": 24, "2": 29, "3": 26, "4": 2, "5": 2, "6": 1, "7 to 60": 17}, "modes_that_carry_the_most_heat": [{"branch": 3, "at": "q = (1/9, 0, −1/5)", "equivalent_wavevectors": 2, "frequency_cm-1": 50, "speed_km_per_s": 6.1, "lifetime_ps": 17, "percent_of_heat": 4.9}, {"branch": 3, "at": "q = (1/9, 0, 0)", "equivalent_wavevectors": 2, "frequency_cm-1": 52, "speed_km_per_s": 5.9, "lifetime_ps": 13, "percent_of_heat": 3.7}, {"branch": 2, "at": "q = (0, 0, 1/5)", "equivalent_wavevectors": 2, "frequency_cm-1": 33, "speed_km_per_s": 3.6, "lifetime_ps": 27, "percent_of_heat": 2.9}, {"branch": 3, "at": "q = (0, 1/7, 1/5)", "equivalent_wavevectors": 4, "frequency_cm-1": 72, "speed_km_per_s": 5.0, "lifetime_ps": 7.6, "percent_of_heat": 2.8}, {"branch": 3, "at": "q = (1/9, 1/7, 0)", "equivalent_wavevectors": 4, "frequency_cm-1": 71, "speed_km_per_s": 5.3, "lifetime_ps": 6.6, "percent_of_heat": 2.7}, {"branch": 2, "at": "q = (0, 1/7, 0)", "equivalent_wavevectors": 2, "frequency_cm-1": 32, "speed_km_per_s": 3.6, "lifetime_ps": 22, "percent_of_heat": 2.7}, {"branch": 3, "at": "q = (1/9, 1/7, −1/5)", "equivalent_wavevectors": 4, "frequency_cm-1": 68, "speed_km_per_s": 5.2, "lifetime_ps": 6.5, "percent_of_heat": 2.6}, {"branch": 3, "at": "q = (0, 0, 1/5)", "equivalent_wavevectors": 2, "frequency_cm-1": 54, "speed_km_per_s": 6.0, "lifetime_ps": 8.6, "percent_of_heat": 2.5}], "heat_capacity_weighted_anharmonic_linewidth_percent_of_frequency": 4.6, "cubic_forces_at_classical_thermal_displacements_percent_of_harmonic": 21, "four_phonon_percent_of_heat_carrying_phonons_scattering": 7, "tunnelling_percent_of_conductivity": 19}, "structure": {"cell": {"a": 5.423, "b": 5.555, "c": 9.41, "beta": 125.07}, "sites": [["Nd", "4e", 0.2616, 0.0514, 0.7498], ["Co", "2a", 0, 0, 0], ["Mn", "2d", 0.5, 0, 0.5], ["O", "4e", 0.1773, 0.0195, 0.2594], ["O", "4e", 0.2617, 0.7007, 0.0423], ["O", "4e", 0.3471, 0.2198, 0.0451]], "relaxed_in": "r²SCAN+U (U = 2.3 eV on Co and 1.7 eV on Mn)", "starting_structure": "a calculated one from the Materials Project"}, "ground_state": {"method": "r²SCAN+U", "program": "our DFT code", "energy_above_hull_meV_per_atom": 0, "magnetic_order_without_4f_moments": "ferromagnetic"}, "notes_on_the_results": {"notes": ["The direction of the lowest principal value lies along b.", "The conductivity would be 7% higher without four-phonon scattering, and unchanged in the relaxation-time approximation.", "Our own correction for the longest sound waves, which phono3py's mesh samples poorly, gives 15% of the conductivity.", "The grains' walls are taken to scatter every phonon. The conductivity in grains includes 0.58 W/(m K) of tunnelling, which was calculated again with the walls' scattering added to the modes' widths. The values by axis within one grain include tunnelling.", "Tunnelling isn't calculated again for the mean values without four-phonon scattering and with one isotope of each element, but is held at 0.58 W/(m K).", "By the fitted force constants, the lowest optical mode at Γ is 91 cm⁻¹, with 89% of its kinetic energy on Nd; and the lowest mode of the waves that double the cell, at q = (0, 0, 1/2), is 67 cm⁻¹, moving the atoms mostly along a, with 69% of its kinetic energy on Nd and 15% on O. A mode can be low because its atoms are heavy, so these shares needn't show which atom is held most loosely.", "At 600 K its phonons are strongly damped. Heat then also shifts their frequencies, which is left out, and can change the value by a third or more.", "A separate calculation of its harmonic spectrum, by frozen waves, found no imaginary mode at its own wavevectors."]}, "run_times": {"this_property": ["Drawing of randomly displaced supercells: 2 s on 4 vCPUs (AMD EPYC).", "Our DFT code, r²SCAN+U single point, 74 runs (spin-polarised): from 35 s (60 atoms, 12 k-points) to 3.8 min (100 atoms, 2×2×2 k-mesh) on 16 vCPUs, summing to 1.8 h.", "Our DFT code, PBEsol+U single point, 4 runs (20 atoms, spin-polarised): from 12 s (24 k-points, light settings) to 2.7 min (36 k-points) on 4 vCPUs (AMD EPYC), summing to 3.5 min.", "Our DFT code, PBEsol+U single point (20 atoms, 200 k-points, spin-polarised): 32 s on 16 vCPUs (AMD EPYC).", "Our DFT code, PBEsol+U search for the lowest filling of the orbitals, 2 runs (20 atoms, 12 k-points, spin-polarised, light settings): 12 s to 2.6 min each on 4 vCPUs.", "Our DFT code, PBEsol+U relaxation (20 atoms, 36 k-points, spin-polarised, 7 steps): 62 s on 16 vCPUs (AMD EPYC).", "Our DFT code, PBEsol+U single point with band energies, 4 runs (20 atoms, 200 k-points, spin-polarised): from 30 s (bands at 9 k-points) to 41 s (bands at 30 k-points) on 16 vCPUs, summing to 2.4 min.", "Our DFT code, PBEsol+U DFPT permittivity and Born charges with their ground state (20 atoms, 96 k-points, 800-point k-mesh for the field's response in a reduced basis, spin-polarised): 7.7 min on 32 vCPUs (AMD EPYC).", "phono3py and FourPhonon, phonon Boltzmann transport with three-phonon scattering and randomly sampled four-phonon processes, after a fit of force constants to given forces (20 atoms, 315 three-phonon q-points): 4.7 min on 16 vCPUs (Intel Xeon).", "Together these used 36 vCPU-hours."]}}